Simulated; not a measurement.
{"formula": "Ca3LaIr", "space_group": "C2/m", "property": "surface energy and work function", "of": {"face": "(1 1 0)", "termination": "2 Ca, with Ir at 1.41 Å beneath it as cut"}, "method": {"name": "r²SCAN on a slab", "program": "dft", "known_error": "In our r²SCAN tests, work functions were 0.2 eV too low on average and up to 0.7 (37 faces of 16 crystals), and five elements' mean surface energies within 21% of measurement; compounds' are untested."}, "notes": ["The surface stress is rough: in our test on one face of a metal, it went from 0.8 to 1.9 N/m with the mesh and the thickness.", "The cut breaks 7.3 Ca–Ir (2.85 to 2.90 Å) and 3.7 Ca–Ca (3.35 to 3.45 Å) bonds per nm², for the two new faces together.", "The slab is bare and stoichiometric. A learned potential (PET-OMat) chose its cut and starting positions, from which r²SCAN relaxed it, with its middle held. A reconstruction may have been missed, and no other thickness was tried.", "The values leave out spin–orbit coupling."], "caution": "Some of these results are doubtful; see the notes after them.", "values": {"surface_energy_J_per_m2": 0.64, "work_function_eV": 2.53, "tensile_surface_stress_averaged_over_directions_N_per_m": 0.7, "outer_atoms_move_out_from_slab_middle_A": {"Ca": {"least": -0.32, "greatest": 0.49}}}, "structure": {"cell": {"a": 12.238, "b": 9.223, "c": 8.502, "beta": 133.49}, "sites": [["Ca", "4i", 0.0494, 0, 0.3587], ["Ca", "8j", 0.2458, 0.196, 0.1898], ["La", "4i", 0.452, 0, 0.7549], ["Ir", "4i", 0.2696, 0, 0.8827]], "relaxed_in": "r²SCAN", "starting_structure": "a calculated one from the Alexandria database", "slab": {"atoms": 20, "thickness_A": 12.8, "surface_cell": {"a": 7.66, "b": 7.71, "gamma": 67.2}}}, "ground_state": {"method": "r²SCAN", "program": "dft", "energy_above_hull_meV_per_atom": 14, "magnetic_order": "none"}, "notes_on_the_results": {"notes": ["Relaxing moves Ca atoms by up to 3.0 Å, so the values are of a face that has rearranged, and may no longer end as it was cut."]}, "run_times": {"this_property": ["The learned potential PET-OMat, first guess at the structure, which DFT may not use (10 atoms): 12 s on 4 vCPUs (AMD EPYC).", "The learned potential PET-OMat, screening and relaxations of candidate slabs, 3 runs (at most 112 atoms): from 45 s (1 face) to 4.8 min (15 faces) on 16 vCPUs (AMD EPYC), summing to 7.4 min.", "r²SCAN relaxation in a fixed cell, 3 runs (25 k-points, cell with vacuum): from 91 s (30 atoms, 5 steps) to 2.0 min (20 atoms, 7 steps) on 16 vCPUs (Intel Xeon), summing to 5.3 min.", "r²SCAN single point, 6 runs: from 41 s (10 atoms, 704 k-points) to 3.2 min (30 atoms, 64 k-points, cell with vacuum) on 16 vCPUs (Intel Xeon), summing to 9.0 min.", "Together these used 5.8 vCPU-hours.", "These runs were for 3 cuts of its faces together."]}}